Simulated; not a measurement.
{"formula": "Na2PbNpI8", "space_group": "P2/m", "property": "electric field gradients and quadrupole couplings", "method": {"name": "r²SCAN+U (U = 1 eV on Np)", "program": "dft", "known_error": "In our tests on 74 crystals, none a known magnet or with a U, 83 quadrupole couplings lay typically 10% from the measured ones, but small ones can be far off, and in four salts with nearly degenerate d orbitals Fe's Mössbauer splittings were mostly 1.6 to 3 times too large."}, "notes": ["The gradients are for atoms at rest. Vzz is the tensor's principal value of largest size. A coupling is the size of eQVzz/h, for the isotope's tabulated quadrupole moment Q (Stone, IAEA, INDC(NDS)-0833, 2021). A site's number counts its element's sites in the structure's order.", "Spin–orbit coupling is left out, which can move the gradients at and beside Pb, Np and I. In our tests it moved some heavy elements' by next to nothing, and Bi's in Bi₂Se₃ by over half.", "We haven't compared a gradient at Pb with measurement, so the known error doesn't cover it.", "The gradients are those of the magnetic state, whose order, uneven filling of the orbitals or slight distortion can give a site a gradient or an asymmetry that the structure's symmetry forbids. Where it makes a site's atoms differ, the largest is given. An NQR line leaves out the hyperfine field of that order, which would split it.", "The remaining notes are on the crystal's structure and ground state.", "The ground state's moments on neptunium are the spins alone, without the orbital moments that spin–orbit coupling brings. The real moments on neptunium, and their order, may be quite different, or they may vanish.", "r²SCAN+U can choose the wrong magnetic order, or give one to a crystal that really has none."], "caution": "The crystal's structure or ground state is in some doubt; see the notes after the results.", "structure": {"cell": {"a": 7.223, "b": 9.348, "c": 7.692, "beta": 92.76}, "sites": [["Na", "2i", 0, 0.2419, 0], ["Pb", "1g", 0.5, 0, 0.5], ["Np", "1h", 0.5, 0.5, 0.5], ["I", "2m", 0.2406, 0, 0.1592], ["I", "2n", 0.2516, 0.5, 0.1747], ["I", "4o", 0.2644, 0.2692, 0.6524]], "relaxed_in": "r²SCAN+U (U = 1 eV on Np)", "starting_structure": "a calculated one from the Alexandria database"}, "values": {"sites": {"Na": {"Vzz_1e21_V_per_m2": 0.69, "asymmetry": 0.13, "isotope": "23Na", "quadrupole_coupling_size_MHz": 1.75, "highest_NQR_line_MHz": 0.876}, "Pb": {"Vzz_1e21_V_per_m2": -27.3, "asymmetry": 0.11}, "Np": {"Vzz_1e21_V_per_m2": null}, "I1": {"Vzz_1e21_V_per_m2": 21.7, "asymmetry": 0.51, "Vzz_axis": "towards a neighbouring Pb", "isotope": "127I", "quadrupole_coupling_size_MHz": 361, "highest_NQR_line_MHz": 104}, "I2": {"Vzz_1e21_V_per_m2": 22.3, "asymmetry": 0.23, "Vzz_axis": "towards a neighbouring Np", "isotope": "127I", "quadrupole_coupling_size_MHz": 372, "highest_NQR_line_MHz": 110}, "I3": {"Vzz_1e21_V_per_m2": -23.4, "asymmetry": 0.23, "Vzz_axis": "at 88° to its shortest bond (to Np)", "isotope": "127I", "quadrupole_coupling_size_MHz": 390, "highest_NQR_line_MHz": 116}}}, "ground_state": {"method": "r²SCAN+U", "program": "dft", "energy_above_hull_meV_per_atom": 55, "magnetic_order": "antiferromagnetic", "kind_of_order_is_decided_in_this_method": false}, "notes_on_the_results": {"notes": ["In 10²¹ V/m², Vzz comes out as +3.17 (asymmetry 0.26) at Np. That isn't given as a value, since the f shell may be partly filled, and this calculation can't be relied on for which of its orbitals are filled.", "By Löwdin's projections, I1's p orbital along the axis of Vzz holds 1.72 electrons, and the two across it 1.92 each on average; I2's p orbital along the axis of Vzz holds 1.67 electrons, and the two across it 1.85 each on average; I3's p orbital along the axis of Vzz holds 1.86 electrons, and the two across it 1.69 each on average. These counts move charge from anions to cations, so they compare only between sites with like neighbours, and to about 0.03 electron. In our tests such counts followed large changes of a gradient, but not always those of about 10%.", "The remaining notes are on the crystal's structure and ground state.", "The magnetic order is undecided, since the lowest states are too close to rank with confidence. The spins lie 7.2 Å or more apart and hardly couple, so they would be paramagnetic at all but the lowest temperatures.", "The gap depends on the order: in r²SCAN+U and on the same k-points, another state, with a net moment of 3.0 μB per formula unit, has a gap that is 0.05 eV narrower.", "The electrons with a U may settle in several states, and this is the lowest that a search found in this cell.", "The ground state's band edges weren't searched for again with spin–orbit coupling, so its gap with that may be too wide."]}, "run_times": {"this_property": ["r²SCAN+U single point with electric field gradients (24 atoms, 36 k-points, spin-polarised): 2.2 min on 16 vCPUs (Intel Xeon).", "r²SCAN+U single point (24 atoms, 36 k-points, spin-polarised): 57 s on 16 vCPUs (AMD EPYC).", "Together these used 51 vCPU-minutes."]}}